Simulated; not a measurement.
{"material": "amorphous Ge₀.₆Al₀.₄O₁.₁N₀.₄₇ on Si", "family": "amorphous insulators on silicon, germanium and other cubic channels", "design": {"channel": "Si", "host": "Ge", "guest": "Al", "share": 0.4, "nitrogen": 0.3}, "what": "one cell of amorphous Ge₀.₆Al₀.₄O₁.₁N₀.₄₇", "formula": "Al19Ge29N23O52", "method": "Quenched from the melt with the learned potential PET-MAD, which also gave the vibrations, and relaxed with its cell in r²SCAN (our DFT code). The gap with vibrations is from one snapshot, so its difference from the gap at rest is noisy. A gap is at Γ. It passes over one filled level for every 20 anions, and up to as many empty ones that are spread over fewer than ten atoms. The optical permittivity is from r²SCAN in VASP.", "check_against_measurements": {"summary": "This method failed its check, against internal photoemission from one group on 12 channels and photoemission from seven groups on silicon. Between channels, a change in the insulator's conduction edge over the channel's valence edge was 0.68 eV off (root mean square), where 0.5 was allowed and predicting no change gives 0.70. A change of insulator was 0.69 eV off for electrons, against 0.64, and 0.87 for holes, against 0.92. Without silica, both were about twice as far off as predicting no change. Against internal photoemission, the conduction edges of insulators other than silica lay 0.5 eV too low on silicon, on average, and 0.5 eV too high on germanium. Barriers for holes were 0.7 eV too high on average, and Al₂O₃'s and HfO₂'s on silicon 0.9 to 2.3 eV too high. Nine of the alloy channels weren't compared, SiGe among them. The channel's gap, which the barrier for electrons subtracts, is unchecked, as are the density, the permittivity and the bonds.", "properties": {}}, "caveats": ["By our own rule, a cell is partly crystallised if its cations' strongest Bragg peak is over half a perfect crystal's. Glassy ones have 0.15 to 0.4 of it, and some lie between.", "The hybrid's gaps of these glasses can miss those of real films by about 2 eV either way. Silica's is 9.9 eV against a measured 8.9 (Afanas'ev and Stesmans, 2000)."], "quench_ps": 15.0, "partly_crystallised": false, "density_g_cm3": 3.99, "optical_permittivity_zz": 3.381, "gap_ev": {"r2scan": 2.561, "hse06": 3.583, "dielectric_dependent_pbe0": 4.752, "dielectric_dependent_pbe0_with_vibrations": 4.463}, "cations": {"Al": {"anions_around": 4.421, "median_bond_angstrom": 1.835}, "Ge": {"anions_around": 4.103, "median_bond_angstrom": 1.807}}, "largest_force_left_ev_angstrom": 0.037, "structure_from_learned_potential": {"lattice_angstrom": [[11.702, 0.0, 0.0], [0.0, 11.702, 0.0], [0.0, 0.0, 11.702]], "sites_fractional": [["O", 0.4364, 0.1495, 0.9068], ["O", 0.8471, 0.0843, 0.5502], ["N", 0.6298, 0.769, 0.8175], ["O", 0.0434, 0.3787, 0.2972], ["N", 0.9298, 0.131, 0.2626], ["O", 0.7998, 0.0719, 0.0415], ["O", 0.5481, 0.3507, 0.0311], ["Ge", 0.5745, 0.1673, 0.4807], ["N", 0.3688, 0.4395, 0.5983], ["O", 0.1265, 0.4673, 0.5107], ["O", 0.411, 0.2048, 0.6939], ["N", 0.8511, 0.1187, 0.8008], ["N", 0.7342, 0.2752, 0.1824], ["N", 0.5606, 0.5663, 0.6792], ["Ge", 0.3707, 0.657, 0.9226], ["O", 0.5292, 0.8592, 0.2755], ["Ge", 0.666, 0.02, 0.0976], ["Al", 0.4257, 0.9618, 0.3272], ["Ge", 0.7932, 0.3728, 0.0793], ["Ge", 0.8132, 0.2281, 0.5303], ["O", 0.1873, 0.8529, 0.644], ["Ge", 0.4722, 0.3997, 0.3768], ["Ge", 0.235, 0.803, 0.2977], ["Al", 0.0029, 0.4937, 0.2184], ["Ge", 0.2912, 0.1256, 0.9022], ["Ge", 0.2691, 0.5108, 0.5059], ["Al", 0.5812, 0.2659, 0.1529], ["O", 0.8652, 0.8213, 0.3945], ["N", 0.058, 0.8928, 0.8507], ["Al", 0.5053, 0.2843, 0.9066], ["Al", 0.7576, 0.2445, 0.7876], ["Al", 0.5215, 0.1209, 0.751], ["O", 0.9235, 0.3002, 0.4546], ["O", 0.7707, 0.719, 0.0795], ["Ge", 0.8945, 0.0348, 0.6823], ["Ge", 0.9162, 0.7617, 0.0466], ["Al", 0.124, 0.193, 0.039], ["N", 0.8686, 0.8752, 0.6719], ["O", 0.6909, 0.7201, 0.3033], ["O", 0.0366, 0.6781, 0.7328], ["Ge", 0.1353, 0.9633, 0.7363], ["N", 0.1574, 0.1824, 0.1917], ["Al", 0.4262, 0.4922, 0.734], ["N", 0.599, 0.0909, 0.6151], ["Ge", 0.2417, 0.0559, 0.1759], ["O", 0.3756, 0.0622, 0.2346], ["Al", 0.1442, 0.6028, 0.0331], ["N", 0.9348, 0.4342, 0.0866], ["O", 0.5112, 0.0317, 0.4261], ["N", 0.3217, 0.8732, 0.4085], ["Ge", 0.7844, 0.1706, 0.2836], ["Ge", 0.584, 0.5945, 0.5269], ["O", 0.0191, 0.2716, 0.6507], ["Al", 0.0423, 0.2353, 0.28], ["Al", 0.7215, 0.6221, 0.1901], ["N", 0.3326, 0.4759, 0.3646], ["O", 0.2267, 0.2288, 0.5525], ["N", 0.4616, 0.2682, 0.4586], ["O", 0.3809, 0.7839, 0.8428], ["Ge", 0.1563, 0.2212, 0.6878], ["O", 0.7127, 0.6818, 0.5704], ["O", 0.1079, 0.7356, 0.3191], ["Al", 0.2643, 0.3988, 0.8779], ["Ge", 0.4915, 0.7118, 0.283], ["O", 0.2564, 0.6917, 0.0092], ["O", 0.4189, 0.3855, 0.8433], ["O", 0.9458, 0.453, 0.8256], ["O", 0.7618, 0.3004, 0.6486], ["Ge", 0.0072, 0.3848, 0.5499], ["Al", 0.9046, 0.02, 0.1505], ["O", 0.1455, 0.5526, 0.1786], ["O", 0.9111, 0.6076, 0.2692], ["O", 0.6252, 0.9009, 0.023], ["O", 0.5182, 0.9827, 0.8042], ["O", 0.2009, 0.3451, 0.7566], ["Ge", 0.2941, 0.5445, 0.2271], ["O", 0.3634, 0.4857, 0.1109], ["O", 0.0014, 0.7101, 0.5169], ["Al", 0.7033, 0.7989, 0.9523], ["O", 0.3151, 0.5581, 0.8191], ["Ge", 0.3632, 0.7798, 0.5233], ["N", 0.7481, 0.9877, 0.2322], ["O", 0.798, 0.293, 0.9401], ["Ge", 0.8086, 0.8246, 0.5405], ["O", 0.8513, 0.8136, 0.9143], ["O", 0.5582, 0.6069, 0.1973], ["O", 0.2458, 0.2611, 0.9643], ["Ge", 0.1195, 0.7211, 0.6061], ["N", 0.7076, 0.2094, 0.414], ["Ge", 0.6792, 0.6587, 0.7273], ["O", 0.6118, 0.2286, 0.8177], ["N", 0.2168, 0.0384, 0.0134], ["Al", 0.8909, 0.1586, 0.9446], ["N", 0.9834, 0.8842, 0.107], ["O", 0.0084, 0.656, 0.0043], ["Ge", 0.0036, 0.4115, 0.951], ["O", 0.7012, 0.495, 0.1028], ["O", 0.0431, 0.0403, 0.6471], ["N", 0.6855, 0.8939, 0.4786], ["O", 0.0203, 0.2612, 0.9484], ["N", 0.2107, 0.0955, 0.7732], ["O", 0.5632, 0.1224, 0.118], ["O", 0.4857, 0.6863, 0.4456], ["O", 0.8229, 0.6454, 0.7675], ["Ge", 0.0804, 0.9472, 0.993], ["Al", 0.9362, 0.5565, 0.7246], ["Ge", 0.566, 0.9537, 0.5535], ["Al", 0.5161, 0.4971, 0.0869], ["O", 0.9189, 0.4934, 0.5945], ["Al", 0.9381, 0.7932, 0.79], ["O", 0.147, 0.4703, 0.9568], ["N", 0.4687, 0.8469, 0.6179], ["Ge", 0.7108, 0.8677, 0.3276], ["O", 0.003, 0.0817, 0.0275], ["O", 0.5008, 0.6002, 0.9699], ["O", 0.5127, 0.3652, 0.2399], ["Ge", 0.3646, 0.2841, 0.5807], ["Al", 0.9717, 0.7114, 0.3677], ["O", 0.1971, 0.9146, 0.2052], ["N", 0.2579, 0.6637, 0.5521], ["Ge", 0.4989, 0.8425, 0.7755], ["N", 0.3393, 0.6952, 0.2472], ["O", 0.5926, 0.4837, 0.4295]]}, "structure_after_r2scan": {"lattice_angstrom": [[11.381, -0.231, 0.08], [-0.231, 11.577, -0.172], [0.08, -0.172, 11.926]], "sites_fractional": [["O", 0.4467, 0.1619, 0.8959], ["O", 0.8613, 0.0678, 0.5528], ["N", 0.6244, 0.7656, 0.8096], ["O", 0.0158, 0.3852, 0.2797], ["N", 0.9212, 0.132, 0.2517], ["O", 0.7912, 0.0575, 0.035], ["O", 0.5436, 0.3565, 0.0223], ["Ge", 0.5743, 0.1814, 0.479], ["N", 0.3519, 0.4465, 0.6032], ["O", 0.1477, 0.415, 0.4747], ["O", 0.4313, 0.2403, 0.7033], ["N", 0.8538, 0.1251, 0.8011], ["N", 0.7203, 0.2671, 0.1744], ["N", 0.5705, 0.5528, 0.6611], ["Ge", 0.3975, 0.6938, 0.9231], ["O", 0.5259, 0.8665, 0.29], ["Ge", 0.6507, 0.0065, 0.0903], ["Al", 0.4171, 0.9663, 0.34], ["Ge", 0.7862, 0.3708, 0.0815], ["Ge", 0.8256, 0.2082, 0.523], ["O", 0.184, 0.846, 0.6442], ["Ge", 0.4702, 0.3965, 0.3638], ["Ge", 0.2289, 0.7997, 0.3046], ["Al", 0.9947, 0.5036, 0.2074], ["Ge", 0.3015, 0.113, 0.9172], ["Ge", 0.2701, 0.5091, 0.4949], ["Al", 0.5649, 0.2566, 0.1337], ["O", 0.8631, 0.8316, 0.3917], ["N", 0.0506, 0.883, 0.8562], ["Al", 0.5043, 0.3084, 0.8881], ["Al", 0.7783, 0.2609, 0.782], ["Al", 0.536, 0.1422, 0.7479], ["O", 0.9555, 0.2669, 0.4492], ["O", 0.7625, 0.7094, 0.0903], ["Ge", 0.8971, 0.0321, 0.6899], ["Ge", 0.9061, 0.7532, 0.0411], ["Al", 0.1211, 0.192, 0.0537], ["N", 0.8708, 0.8724, 0.6737], ["O", 0.6782, 0.7271, 0.3112], ["O", 0.0333, 0.6709, 0.7303], ["Ge", 0.1434, 0.9488, 0.7504], ["N", 0.1534, 0.1861, 0.2046], ["Al", 0.4244, 0.5095, 0.7276], ["N", 0.6046, 0.1137, 0.6099], ["Ge", 0.2347, 0.0572, 0.1917], ["O", 0.3729, 0.065, 0.2485], ["Al", 0.1523, 0.6054, 0.0255], ["N", 0.9244, 0.4527, 0.0753], ["O", 0.5069, 0.0391, 0.4354], ["N", 0.3117, 0.8736, 0.4192], ["Ge", 0.7726, 0.1657, 0.2725], ["Ge", 0.5864, 0.5934, 0.5157], ["O", 0.0264, 0.2591, 0.6535], ["Al", 0.03, 0.2413, 0.2945], ["Al", 0.7269, 0.6187, 0.2071], ["N", 0.339, 0.4828, 0.3554], ["O", 0.24, 0.1969, 0.5661], ["N", 0.4606, 0.28, 0.4625], ["O", 0.4021, 0.8411, 0.8842], ["Ge", 0.1574, 0.1895, 0.6938], ["O", 0.7183, 0.6883, 0.5614], ["O", 0.1002, 0.7187, 0.3192], ["Al", 0.2571, 0.3742, 0.89], ["Ge", 0.4952, 0.7123, 0.2941], ["O", 0.2735, 0.6925, 0.0072], ["O", 0.4067, 0.4179, 0.8518], ["O", 0.9326, 0.4348, 0.819], ["O", 0.7904, 0.2971, 0.6375], ["Ge", 0.0277, 0.3625, 0.5504], ["Al", 0.8955, 0.0167, 0.1453], ["O", 0.147, 0.5517, 0.1661], ["O", 0.8877, 0.6089, 0.267], ["O", 0.6091, 0.8771, 0.0285], ["O", 0.5647, 0.0013, 0.7881], ["O", 0.2028, 0.3159, 0.7689], ["Ge", 0.2979, 0.5475, 0.2202], ["O", 0.3691, 0.4918, 0.1022], ["O", 0.9832, 0.7135, 0.5152], ["Al", 0.669, 0.7567, 0.9632], ["O", 0.3664, 0.6297, 0.7925], ["Ge", 0.3526, 0.7852, 0.5327], ["N", 0.7307, 0.9927, 0.2284], ["O", 0.8001, 0.2897, 0.9461], ["Ge", 0.8098, 0.832, 0.5368], ["O", 0.8316, 0.784, 0.9146], ["O", 0.5546, 0.6, 0.2096], ["O", 0.2527, 0.2515, 0.9791], ["Ge", 0.1057, 0.7143, 0.6017], ["N", 0.7162, 0.205, 0.412], ["Ge", 0.6769, 0.6611, 0.7138], ["O", 0.6253, 0.2636, 0.8077], ["N", 0.2191, 0.0324, 0.0285], ["Al", 0.8841, 0.1533, 0.9481], ["N", 0.973, 0.8804, 0.1038], ["O", 0.0151, 0.6595, 0.0008], ["Ge", 0.9953, 0.4104, 0.9468], ["O", 0.6937, 0.4923, 0.1117], ["O", 0.0577, 0.0442, 0.67], ["N", 0.6821, 0.9019, 0.4842], ["O", 0.0218, 0.263, 0.9626], ["N", 0.2347, 0.0758, 0.7842], ["O", 0.5468, 0.1101, 0.0974], ["O", 0.4825, 0.6884, 0.4522], ["O", 0.8201, 0.6331, 0.7545], ["Ge", 0.0769, 0.9417, 0.9972], ["Al", 0.9356, 0.5414, 0.7206], ["Ge", 0.5649, 0.9688, 0.5608], ["Al", 0.5266, 0.5064, 0.0848], ["O", 0.9569, 0.4863, 0.5884], ["Al", 0.9225, 0.7803, 0.7904], ["O", 0.1477, 0.4721, 0.9427], ["N", 0.4589, 0.8622, 0.6272], ["Ge", 0.6953, 0.8807, 0.3329], ["O", 0.0012, 0.0786, 0.025], ["O", 0.5329, 0.6394, 0.985], ["O", 0.4947, 0.3406, 0.233], ["Ge", 0.3643, 0.2908, 0.5874], ["Al", 0.958, 0.7141, 0.367], ["O", 0.1842, 0.9146, 0.2238], ["N", 0.2428, 0.6599, 0.5418], ["Ge", 0.5086, 0.8625, 0.7782], ["N", 0.3399, 0.7002, 0.25], ["O", 0.5982, 0.4881, 0.4101]]}, "run_times": ["r²SCAN and HSE06 on the channel's crystal in our DFT code (8 atoms): 26 s on 16 vCPUs (Intel Xeon).", "melt, quench and vibrations of the glass with PET-MAD, 6 runs (123 atoms): 1,290 to 2,899 s each on 4 vCPUs (AMD EPYC, Intel Xeon).", "r²SCAN relaxation of the glass in our DFT code, 6 runs (123 atoms): 88 to 394 s each on 16 vCPUs (AMD EPYC, Intel Xeon).", "levels of the glass in our DFT code, once with HSE06 and twice with dielectric-dependent PBE0, 6 runs (123 atoms): 463 to 954 s each on 16 vCPUs (AMD EPYC, Intel Xeon).", "melt and quench of the insulator on the channel with PET-MAD, 10 runs (243 atoms): 631 to 1,514 s each on 16 vCPUs (AMD EPYC, Intel Xeon).", "r²SCAN relaxation of the stack in our DFT code, 10 runs (243 atoms): 106 to 282 s each on 16 vCPUs (AMD EPYC)."]}